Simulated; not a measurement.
{"formula": "CuPO3", "space_group": "R-3", "property": "spin–orbit splittings at the band edges", "method": {"name": "r²SCAN with spin–orbit coupling", "program": "dft", "known_error": "In our tests on 11 semiconductors with no atom heavier than tellurium, r²SCAN's split-off energies were typically 5% under the measured ones (in Carrier and Wei, arXiv:cond-mat/0403409), while its gaps are usually too narrow, and its spin splittings have had only one test against measurement (Sakano et al., arXiv:1205.3005)."}, "notes": ["The bands, and so the gap, were made self-consistent with spin–orbit coupling, with no atom moved.", "The crystal has an inversion, which with time reversal keeps every level twofold, so no band's spins are split.", "Coordinates of k are in the reciprocal axes of the conventional cell.", "The remaining notes are on the crystal's structure and ground state.", "r²SCAN binds monovalent Cu in oxides too weakly against divalent Cu and the metal, by about 0.1 eV for each Cu atom in our test against measurement. So it makes Cu₂O unstable against CuO and Cu, though the real one is stable.", "r²SCAN puts Cu's and Ag's filled d levels too high, so such a compound's gap is typically 0.8 to 1.5 eV too narrow, and can close."], "values": {"r²SCAN_gap_without_the_coupling_eV": 2.24, "r²SCAN_gap_with_the_coupling_eV": 2.23, "valence_top_at": "near k = (0.17, 0.67, 0.5)", "conduction_bottom_at": "Γ", "valence_spin_splitting_meV": 0, "valence_spin_splitting_coefficient_α_eV_Å": 0, "conduction_spin_splitting_meV": 0, "conduction_spin_splitting_coefficient_α_eV_Å": 0}, "structure": {"cell": {"a": 16.677, "c": 5.736}, "sites": [["Cu", "18f", 0.0237, 0.4109, 0.0196], ["P", "18f", 0.0514, 0.8511, 0.9883], ["O", "18f", 0.0404, 0.8002, 0.7665], ["O", "18f", 0.0422, 0.1541, 0.9279], ["O", "18f", 0.0718, 0.5746, 0.8629]], "relaxed_in": "r²SCAN", "starting_structure": "a calculated one from the Alexandria database"}, "ground_state": {"method": "r²SCAN", "program": "dft", "energy_above_hull_meV_per_atom": 73, "magnetic_order": "none"}, "notes_on_the_results": {"notes": ["Without the coupling, neither edge is a threefold level that lies clear of the other bands, so no split-off energy is given."]}, "run_times": {"this_property": ["r²SCAN+SOC single point with band energies (30 atoms, 28 k-points, with a search for the band edges over many further k-points): 18 s on 16 vCPUs (AMD EPYC)."]}}